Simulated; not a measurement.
{"formula": "La2Te3", "space_group": "Pnma", "property": "spin–orbit splittings at the band edges", "method": {"name": "r²SCAN with spin–orbit coupling", "program": "dft", "known_error": "In our tests on 11 semiconductors with no atom heavier than tellurium, r²SCAN's split-off energies were typically 5% under the measured ones (in Carrier and Wei, arXiv:cond-mat/0403409), while its gaps are usually too narrow, and its spin splittings have had only one test against measurement (Sakano et al., arXiv:1205.3005)."}, "notes": ["The bands, and so the gap, were made self-consistent with spin–orbit coupling, with no atom moved.", "The crystal has an inversion, which with time reversal keeps every level twofold, so no band's spins are split.", "The remaining notes are on the crystal's structure and ground state.", "The ground state's band edges weren't searched for again with spin–orbit coupling, so its gap with that may be too wide. The ground state's two gaps alone don't show whether spin–orbit coupling has inverted the bands.", "With spin–orbit coupling a gap in r²SCAN+rVV10 is usually too narrow, unless the bands are inverted, so it needn't be nearer the real one than the gap without."], "caution": "Some of these results are doubtful; see the notes after them.", "values": {"r²SCAN_gap_without_the_coupling_eV": 0.4, "r²SCAN_gap_with_the_coupling_eV": 0.25, "valence_top_at": "Γ", "conduction_bottom_at": "Γ", "valence_spin_splitting_meV": 0, "valence_spin_splitting_coefficient_α_eV_Å": 0, "conduction_spin_splitting_meV": 0, "conduction_spin_splitting_coefficient_α_eV_Å": 0}, "measured": ["Measured on La2Te3 (I-43d): band gap 1.4 eV."], "structure": {"cell": {"a": 12.474, "b": 4.524, "c": 12.114}, "sites": [["La", "4c", 0.0126, 0.25, 0.1867], ["La", "4c", 0.1942, 0.25, 0.5023], ["Te", "4c", 0.1211, 0.25, 0.9431], ["Te", "4c", 0.2724, 0.25, 0.2017], ["Te", "4c", 0.4543, 0.25, 0.8753]], "relaxed_in": "r²SCAN+rVV10", "starting_structure": "a calculated one from the Alexandria database"}, "ground_state": {"method": "r²SCAN+rVV10", "program": "dft", "energy_above_hull_meV_per_atom": 0, "magnetic_order": "none"}, "notes_on_the_results": {"notes": ["In so narrow a gap the coupling may have inverted the bands, which this calculation doesn't check.", "Without the coupling, the valence edge at Γ has three levels within 500 meV. With it, the second pair of levels there lies 291 meV lower than the first, and the third 682 meV lower. The closest fit to one threefold level has a split-off energy of 402 meV. That doesn't count as a value, since levels so far apart may be unrelated, and fit by chance.", "Without the coupling, the conduction edge isn't a threefold level that lies clear of the other bands, so it gets no split-off energy.", "The remaining notes are on the crystal's structure and ground state.", "Learned potentials relaxed some other structures of this formula and put them higher, and DFT didn't calculate them, so one may still be lower.", "In r²SCAN+rVV10, a gap as narrow as this crystal's is often half the real one, or less."]}, "run_times": {"this_property": ["r²SCAN single point (20 atoms, 12 k-points): 26 s on 4 vCPUs (Intel Xeon).", "r²SCAN single point (20 atoms, 72 k-points): 14 s on 16 vCPUs (AMD EPYC).", "r²SCAN single point with band energies (20 atoms, 32 k-points, bands at 70 k-points): 37 s on 16 vCPUs (AMD EPYC).", "r²SCAN single point with band energies (20 atoms, 32 k-points, bands at 4 k-points): 28 s on 4 vCPUs (AMD EPYC).", "r²SCAN+SOC single point with band energies (20 atoms, 24 k-points, with a search for the band edges over many further k-points): 47 s on 16 vCPUs (AMD EPYC).", "Together these used 30 vCPU-minutes."]}}